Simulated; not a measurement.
{"formula": "La3TeO7", "space_group": "Cmcm", "property": "phonon spectrum", "method": {"name": "harmonic phonons by finite displacements in r²SCAN", "program": "Our DFT code for the forces and phonopy 4.13 for the interpolation, with our own scripts for the force constants and sums", "known_error": "In our tests of r²SCAN, 11 of 136 crystals with a measured structure had an imaginary mode, and in 7 crystals whose lowest mode was at 20i to 73i cm⁻¹, VASP's lay within 9 cm⁻¹ of it."}, "notes": ["The force constants are from frozen waves at 6 distinct wavevectors, on a superlattice that is at least 13 Å across.", "The electrons are smeared by 0.15 eV, which weakens any anomaly that comes from the Fermi surface.", "The zone's boundary is listed only where a wave doubles the cell.", "In a metal an imaginary mode can depend on the functional: in our test on a compound without moments, one of about 70i cm⁻¹ in r²SCAN was a real 75 in PBEsol.", "The k-points can move a metal's low modes far: in our tests a denser mesh raised one by half in one metal, and made a large imaginary one real in another.", "The dispersion's lines are in the reciprocal axes of the conventional cell, and run from Γ up to the wave that doubles the primitive cell. A point with * is interpolated, which is least sure for the lowest branches, and can make a real mode imaginary.", "A negative frequency is an imaginary one.", "Wavevectors q are in the reciprocal axes of the conventional cell. After ≡ comes the shortest equivalent one.", "The values leave out spin–orbit coupling."], "caution": "Some of these results are doubtful; see the notes after them.", "structure": {"cell": {"a": 7.792, "b": 11.145, "c": 7.956}, "sites": [["La", "4a", 0, 0, 0], ["La", "8g", 0.2375, 0.2627, 0.25], ["Te", "4b", 0, 0.5, 0], ["O", "4c", 0, 0.1339, 0.25], ["O", "4c", 0, 0.4516, 0.25], ["O", "4c", 0, 0.8712, 0.25], ["O", "16h", 0.194, 0.3769, 0.5235]], "relaxed_in": "r²SCAN", "starting_structure": "a calculated one from the Alexandria database"}, "values": {"has_imaginary_modes": true, "most_imaginary_frequency_cm-1": -611, "most_imaginary_at": "q = (1, 0, 0) ≡ (0, 1, 0)", "highest_frequency_cm-1": 599, "optical_frequencies_at_gamma_cm-1": [-536, -32, 44, 47, 75, 82, 86, 105, 105, 114, 117, 119, 130, 132, 134, 136, 137, 148, 151, 163, 172, 172, 173, 180, 196, 210, 227, 228, 237, 248, 254, 264, 269, 272, 274, 279, 282, 292, 306, 309, 316, 326, 327, 330, 331, 342, 355, 366, 369, 373, 389, 396, 397, 413, 418, 433, 481, 484, 488, 510, 528, 576, 599], "frequencies_at_zone_boundary_cm-1": {"q = (1, 0, 0) ≡ (0, 1, 0)": [-611, -32, -25, 44, 55, 68, 70, 75, 88, 89, 92, 93, 95, 96, 98, 114, 118, 119, 129, 133, 139, 142, 159, 169, 175, 187, 189, 194, 206, 209, 214, 217, 239, 247, 248, 257, 281, 286, 302, 302, 303, 308, 308, 318, 326, 328, 332, 341, 345, 347, 360, 369, 381, 388, 401, 407, 431, 432, 443, 460, 475, 493, 519, 535, 560, 568], "q = (1/2, 1/2, 0)": [-578, -98, 59, 65, 69, 70, 78, 82, 89, 96, 105, 108, 110, 111, 118, 119, 122, 128, 128, 130, 145, 153, 157, 162, 178, 184, 185, 198, 201, 204, 217, 233, 235, 247, 256, 257, 263, 267, 273, 294, 296, 304, 310, 312, 327, 333, 340, 342, 344, 346, 357, 360, 364, 382, 392, 395, 419, 432, 459, 478, 491, 503, 508, 521, 575, 576], "q = (1, 0, 1/2) ≡ (0, 1, 1/2)": [-303, -303, 48, 48, 82, 82, 85, 85, 92, 92, 93, 93, 99, 99, 100, 100, 119, 119, 131, 131, 163, 163, 169, 169, 170, 170, 192, 192, 209, 209, 222, 222, 244, 244, 261, 261, 290, 290, 294, 294, 303, 303, 312, 312, 340, 340, 351, 351, 360, 360, 362, 362, 375, 375, 401, 401, 447, 447, 454, 454, 477, 477, 526, 526, 546, 546], "q = (1/2, 1/2, 1/2)": [-280, -280, 70, 70, 72, 72, 86, 86, 91, 91, 92, 92, 115, 115, 122, 122, 129, 129, 150, 150, 152, 152, 164, 164, 183, 183, 191, 191, 209, 209, 224, 224, 235, 235, 255, 255, 263, 263, 284, 284, 300, 300, 325, 325, 333, 333, 343, 343, 353, 353, 358, 358, 371, 371, 394, 394, 445, 445, 457, 457, 474, 474, 542, 542, 550, 550], "q = (0, 0, 1/2)": [-206, -206, 44, 44, 63, 63, 69, 69, 87, 87, 109, 109, 115, 115, 119, 119, 133, 133, 134, 134, 151, 151, 160, 160, 160, 160, 198, 198, 205, 205, 223, 223, 228, 228, 268, 268, 275, 275, 290, 290, 306, 306, 310, 310, 330, 330, 333, 333, 349, 349, 369, 369, 371, 371, 396, 396, 433, 433, 445, 445, 467, 467, 552, 552, 553, 553]}, "dispersion_cm-1": {"(ζ, 0, 0)": {"ζ = 0": [-536, -32, 0, 0, 0, 44, 47, 75, 82, 86, 105, 105, 114, 117, 119, 130, 132, 134, 136, 137, 148, 151, 163, 172, 172, 173, 180, 196, 210, 227, 228, 237, 248, 254, 264, 269, 272, 274, 279, 282, 292, 306, 309, 316, 326, 327, 330, 331, 342, 355, 366, 369, 373, 389, 396, 397, 413, 418, 433, 481, 484, 488, 510, 528, 576, 599], "ζ = 1/2*": [-578, -116, 33, 48, 59, 72, 76, 77, 84, 89, 90, 104, 105, 106, 115, 121, 129, 135, 135, 146, 150, 150, 163, 165, 170, 186, 187, 189, 195, 206, 219, 231, 233, 258, 260, 265, 268, 274, 280, 292, 293, 300, 308, 316, 324, 329, 334, 337, 349, 350, 352, 361, 380, 385, 390, 396, 417, 428, 455, 481, 492, 501, 516, 520, 568, 577], "ζ = 1": [-611, -32, -25, 44, 55, 68, 70, 75, 88, 89, 92, 93, 95, 96, 98, 114, 118, 119, 129, 133, 139, 142, 159, 169, 175, 187, 189, 194, 206, 209, 214, 217, 239, 247, 248, 257, 281, 286, 302, 302, 303, 308, 308, 318, 326, 328, 332, 341, 345, 347, 360, 369, 381, 388, 401, 407, 431, 432, 443, 460, 475, 493, 519, 535, 560, 568]}, "(0, ζ, 0)": {"ζ = 0": [-536, -32, 0, 0, 0, 44, 47, 75, 82, 86, 105, 105, 114, 117, 119, 130, 132, 134, 136, 137, 148, 151, 163, 172, 172, 173, 180, 196, 210, 227, 228, 237, 248, 254, 264, 269, 272, 274, 279, 282, 292, 306, 309, 316, 326, 327, 330, 331, 342, 355, 366, 369, 373, 389, 396, 397, 413, 418, 433, 481, 484, 488, 510, 528, 576, 599], "ζ = 1/2*": [-576, -27, 23, 41, 43, 52, 75, 77, 87, 90, 94, 98, 101, 104, 115, 116, 118, 123, 127, 128, 144, 146, 156, 159, 169, 178, 193, 200, 203, 223, 227, 233, 244, 249, 260, 266, 278, 283, 295, 297, 301, 302, 309, 312, 313, 323, 338, 338, 349, 360, 363, 364, 381, 383, 387, 392, 422, 434, 441, 476, 478, 492, 522, 524, 571, 577], "ζ = 1": [-611, -32, -25, 44, 55, 68, 70, 75, 88, 89, 92, 93, 95, 96, 98, 114, 118, 119, 129, 133, 139, 142, 159, 169, 175, 187, 189, 194, 206, 209, 214, 217, 239, 247, 248, 257, 281, 286, 302, 302, 303, 308, 308, 318, 326, 328, 332, 341, 345, 347, 360, 369, 381, 388, 401, 407, 431, 432, 443, 460, 475, 493, 519, 535, 560, 568]}, "(0, 0, ζ)": {"ζ = 0": [-536, -32, 0, 0, 0, 44, 47, 75, 82, 86, 105, 105, 114, 117, 119, 130, 132, 134, 136, 137, 148, 151, 163, 172, 172, 173, 180, 196, 210, 227, 228, 237, 248, 254, 264, 269, 272, 274, 279, 282, 292, 306, 309, 316, 326, 327, 330, 331, 342, 355, 366, 369, 373, 389, 396, 397, 413, 418, 433, 481, 484, 488, 510, 528, 576, 599], "ζ = 1/4*": [-449, 31, 37, 39, 45, 50, 67, 73, 85, 96, 101, 107, 116, 118, 120, 130, 133, 133, 135, 149, 150, 151, 161, 164, 167, 172, 180, 204, 213, 220, 220, 224, 241, 248, 268, 269, 274, 274, 282, 287, 297, 306, 308, 317, 327, 329, 329, 338, 339, 360, 368, 369, 373, 373, 396, 397, 418, 426, 445, 466, 469, 478, 529, 537, 569, 583], "ζ = 1/2": [-206, -206, 44, 44, 63, 63, 69, 69, 87, 87, 109, 109, 115, 115, 119, 119, 133, 133, 134, 134, 151, 151, 160, 160, 160, 160, 198, 198, 205, 205, 223, 223, 228, 228, 268, 268, 275, 275, 290, 290, 306, 306, 310, 310, 330, 330, 333, 333, 349, 349, 369, 369, 371, 371, 396, 396, 433, 433, 445, 445, 467, 467, 552, 552, 553, 553]}}, "density_of_states": {"bin_width_cm-1": 40, "percent_of_modes": [1, 8, 13, 10, 9, 7, 8, 9, 10, 8, 3, 5, 3, 3, 2], "percent_imaginary": 2.9}, "mean_frequency_cm-1": null, "zero_point_energy_meV_per_atom": null, "vibrational_entropy_J_per_K_mol_atoms": null, "isochoric_heat_capacity_J_per_K_mol_atoms": null}, "ground_state": {"method": "r²SCAN", "program": "our DFT code", "energy_above_hull_meV_per_atom": 86, "magnetic_order": "none"}, "notes_on_the_results": {"notes": ["The imaginary modes weren't calculated again with more k-points, although too few can make one where the bands are steep.", "There are imaginary modes at 6 of the 6 wavevectors that were calculated. The lowest calculated mode is 611i cm⁻¹ at the zone-boundary point q = (1, 0, 0) ≡ (0, 1, 0). It has 100% of its kinetic energy on O. O moves furthest. So the crystal, as calculated, would distort at 0 K.", "The sums over the modes don't count as values, since they need every mode to be real. With every imaginary mode, which is 2.9% of all, taken as a real one of the same size, the sums over the zone give a mean frequency of 260 cm⁻¹, a zero-point energy of 48.3 meV per atom, and at 298 K an entropy of 25.9 and a heat capacity of 21.4 J/(K·mol of atoms). The lowest gap in the spectrum runs from 407 to 413 cm⁻¹.", "It's calculated as a metal, without LO–TO splitting, so if the real crystal has a gap, the top of each band of modes may be too low.", "The remaining notes are on the crystal's structure and ground state.", "The ground state's Fermi level lies about 0.8 eV above a gap of about 1.6 eV, with 2 electrons between them for every 22 atoms, and about 1.1 eV below a gap of about 0.9 eV, with 2 holes between them for every 22 atoms.", "By the formula's charges, its Te has a partly filled s shell, so in the real crystal those ions may split into two valences and open a gap. In our tests BaBiO₃, SrBiO₃ and BiO₂ were metals with one Bi site, but had gaps in lower forms with two."]}, "run_times": {"this_property": ["Our DFT code, r²SCAN single point, 93 runs: from 10 s (22 atoms, 128 k-points) to 2.5 min (44 atoms, 64 k-points) on 16 vCPUs, summing to 1.8 h.", "phonopy, phonon spectrum and thermal properties from given force constants (22 atoms): 2 s on 4 vCPUs (AMD EPYC).", "phonopy, phonon density of states from given force constants (22 atoms): 1 s on 4 vCPUs (AMD EPYC).", "phonopy, phonon dispersion from given force constants (22 atoms): 1 s on 4 vCPUs (AMD EPYC).", "Together these used 28 vCPU-hours."]}}